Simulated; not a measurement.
{"formula": "Ca3Ru4Si4", "space_group": "I-43m", "property": "orbital make-up of the electronic states", "method": {"name": "r²SCAN, with Löwdin's projections of the states", "program": "our DFT code", "known_error": "In our tests on 61 crystals, our DFT code and VASP agreed within 0.05 eV on a centre and 1 point on a share nine times in ten, but another choice of orbitals often changes a share by 10 to 60% of itself, and typically moves a centre by 0.1 eV, or by 0.3 for an early metal's d and 0.7 for a metal's p."}, "notes": ["Our DFT code projects the states on free atoms' orbitals, made orthogonal by Löwdin's method, and our own script averages over energy, so counts and shares are approximate.", "A shell's centre is the mean energy of the middle 80% of its filled states, over all its element's atoms, and its marks are the means around their 10% and 90% points. Its count includes its share of the bonds, so a formally empty shell has one too.", "Energies are from the Fermi level, and states are counted down to −12 eV, or −17 for Si 3p. A shell may have gaps between its marks, so its centre is a mean and needn't be a level. Weight in a distant band can pull a mark far out, and the centre too.", "Densities of states are of both spins, and are converged to about 5%, except beside narrow peaks and in dips. Those at the Fermi level are averaged over about 0.1 eV, so beside a steep edge they take in its tail.", "The rest of the states lies in shells that aren't named, such as most elements' outer s, or in no orbital, as between the atoms. Most metals' empty p shells aren't projected on, so their neighbours' counts and shares take in part of that weight.", "The empty d shell of Ca is projected on for the shares, and not for the counts.", "The d shell of Ca is wide enough to take in part of the neighbours' states, so its weight at the Fermi level can be too high."], "structure": {"cell": {"a": 7.407}, "sites": [["Ca", "6b", 0, 0.5, 0.5], ["Ru", "8c", 0.1371, 0.1371, 0.1371], ["Si", "8c", 0.3194, 0.3194, 0.3194]], "relaxed_in": "r²SCAN", "starting_structure": "a calculated one from the Alexandria database"}, "values": {"filled_shells": {"Ru 4d": {"electrons_per_atom": 7.7, "centre_eV": -2.51, "lower_mark_eV": -5.0, "upper_mark_eV": -0.8}, "Si 3p": {"electrons_per_atom": 3.0, "centre_eV": -3.16, "lower_mark_eV": -4.7, "upper_mark_eV": -1.0}}, "states_at_the_fermi_level_per_eV_per_atom": 0.24, "mean_states_per_eV_per_atom_in_ranges_from_the_fermi_level": {"−1.5 to 0 eV": 0.71, "−0.3 to 0 eV": 0.31, "0 to 0.3 eV": 0.46, "0 to 1.5 eV": 0.36}, "shares_at_the_fermi_level_percent": {"Ru 4d": 57, "Si 3p": 16, "Ca 3d": 13, "the rest": 13}, "states_at_the_fermi_level_per_eV_per_atom_of_its_element": {"Ca 3d": 0.11, "Ru 4d": 0.38, "Si 3p": 0.11}}, "ground_state": {"method": "r²SCAN", "program": "our DFT code", "energy_above_hull_meV_per_atom": 39, "magnetic_order": "none"}, "notes_on_the_results": {"notes": ["Within 1.5 eV of the Fermi level the density of states, per eV and atom and averaged over about 0.1 eV, is highest (1.28) at −1.35 eV. It stays above half of that from −2.08 to −0.83 eV, which reaches beyond those 1.5 eV. Within 1.5 eV of the Fermi level it is lowest (0.057) at the upper end of that range."]}, "run_times": {"this_property": ["Our DFT code, r²SCAN single point with density of states, 2 runs (11 atoms, 7×7×7 k-mesh, 13×13×13 k-mesh for the density of states): 15 to 19 s each on 16 vCPUs (AMD EPYC).", "Of these, the runs added for the analysis of the shells (methods run: r²SCAN) used 4.0 vCPU-minutes.", "Of these, the runs added for the analysis of the Fermi level (methods run: r²SCAN) used 5.1 vCPU-minutes.", "A calculation may also rest on runs that weren't added for it."]}}